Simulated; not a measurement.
{"formula": "ScPO4", "space_group": "I4_1/amd", "property": "the optical frequencies, with the atoms that move in each", "method": {"name": "lattice dynamics at Γ, starting from the crystal as relaxed in vdW-DF3-opt2", "program": "VASP 6.6.1", "run_in": "vdW-DF3-opt2", "as_run": ["VASP calculated the vibrations at Γ from displacements in vdW-DF3-opt2, for the relaxed crystal."], "in_general": "The harmonic frequencies at the zone centre of the primitive cell are calculated in the ground state's own method and magnetic order, for a metal or an insulator. They leave out the longitudinal shift, anharmonicity and the rest of the zone, so they can't show that a crystal is stable. Against 15 or more crystals' measurements, r²SCAN's and HSE06's highest frequency was typically 2 or 3% off, more if soft. Our DFT code gives the force constants, or VASP the forces on displaced atoms, from which our own scripts take them. The scripts impose the crystal's symmetry and the acoustic sum rule, and find the modes."}, "notes": ["VASP calculated the vibrations at Γ from displacements in vdW-DF3-opt2, for the relaxed crystal."], "structure": {"origin_choice": 2, "cell": {"a": 6.589, "c": 5.811}, "sites": [["Sc", "4a", 0, 0.75, 0.125], ["P", "4b", 0, 0.25, 0.375], ["O", "16h", 0, 0.069, 0.2053]], "relaxed_in": "vdW-DF3-opt2", "starting_structure": "a measured one from the Crystallography Open Database"}, "values": {"lowest_optical_vibration_at_Γ_in_cm⁻¹": 112, "highest_vibration_at_Γ_without_the_longitudinal_shift_in_cm⁻¹": 1049}, "notes_on_the_results": {"notes": ["Optical vibrations at Γ in cm⁻¹, each with the element that has the largest share of its kinetic energy: 112 (100% O), 176 (×2, 89% O), 226 (×2, 51% Sc), 238 (86% Sc), 250 (100% O), 272 (×2, 63% Sc), 301 (100% O), 320 (59% Sc), 327 (×2, 47% O), 340 (63% O), 347 (×2, 95% O), 410 (100% O), 454 (100% O), 478 (×2, 68% O), 543 (100% O), 561 (×2, 75% O), 621 (58% O), 640 (69% O), 956 (×2, 60% O), 966 (100% O), 986 (100% O), 1001 (×2, 61% O), 1039 (56% O), 1049 (63% O). In a polar crystal these are the transverse frequencies.", "Each element's frequency in cm⁻¹, if one of its atoms moved in every primitive cell, all in step, with the other atoms held, as a root mean square over sites and directions: Sc 277, P 708 and O 585. The root mean square of all the frequencies at Γ, with the three acoustic ones as zero, is 570 cm⁻¹."]}, "run_times": {"this_calculation": ["VASP, vdW-DF3-opt2 forces in one displaced cell for Γ phonons, 8 runs (12 atoms, 72 k-points): 68 s to 2.0 min each on 16 vCPUs, summing to 11 min."]}}